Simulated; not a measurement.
{"layers_of": "PF3", "formula": "PF3", "series": "Only the coverage changes.", "face": "tetragonal MoSi₂(110)", "about": "Part of a network of reactions for the thermal atomic layer deposition of MoSi2 on itself. The slab was cut from the crystal at rev-vdW-DF2's lattice (a = 3.215, c = 7.867 Å), and is 6.8 Å thick, with its lowest 50% of atoms held and Mo and Si outermost. In rev-vdW-DF2 its surface energy is 8% above that of the lowest face that was tried, (112), at chemical potentials midway between those of the film's equilibria with its two neighbouring solids. In rev-vdW-DF2's tests of this slab with Cl, CO and an adatom, a finer k-mesh than the energies' moved an energy of adsorption by up to 0.005 eV (0.2%), a wider cell (where the site was the same) by 0.007 eV (0.3%), and more held layers by 0.04 eV (2.1%), where the percentages are of those energies' mean size. The film is taken to be this form of the crystal, though it may grow in another, or be amorphous.", "method": "Plane-wave PAW DFT in our DFT code. rev-vdW-DF2 made the structures and vibrations, from starts that learned potentials proposed, and r²SCAN+rVV10, optB88-vdW and RPBE are single points on those structures. optB88-vdW is close kin to rev-vdW-DF2, so their agreement shows little. RPBE has no dispersion, so it binds large fragments too weakly, to the slab and to each other. A star marks what is adsorbed. Energies are electronic, with no zero-point energy unless they say so. PET-MAD ran with D3 dispersion. The slab is Mo28Si56, with its lowest 42 atoms held, in a cell of 1.25 nm² by 25 Å, with a dipole correction. Its k-mesh is 2×2 shifted for structures and 3×3 for energies, which are extrapolated from a Gaussian smearing of 0.2 eV. Each energy had a search for lower electronic states. rev-vdW-DF2's also tested for a magnet, and the other methods have spin only where it found one. Each layer is the lowest that was found with every copy whole and touching the slab, and with no atom of the slab over about 1.8 Å from its site. It has to repeat with the cell, so an order that doesn't fit is missed. Copies may not come within bonding distance, of about 1.25 single bonds, except by metal, Si or B atoms, or as bare P. Nothing here tests a layer against breaking up, or against a compound of the film.", "known_errors": ["Against 9 binding energies of H, O and small molecules on Ru, Rh and Ir, derived from measurements, the mean absolute error was 0.33 eV (29% of the mean size) in rev-vdW-DF2, 0.49 (43%) in r²SCAN+rVV10, 0.33 (29%) in optB88-vdW and 0.29 (25%) in RPBE. In rev-vdW-DF2, all of them were too strong. RPBE's error is mostly that of NH₃ and two alkanes, which it binds too weakly or not at all. In rev-vdW-DF2, 7 differences between them of over 0.2 eV (0.61 on average) were 25% off, and 100% had the right sign. So rev-vdW-DF2 missed our pass mark (0.2 eV and 25%, with differences under 50% off and 85% right in sign). Trends between faces are barely tested. No measured case had a halogen, a precursor or a large ligand, or was on Mo or a compound.", "Against the 7 densest layers seen in vacuum on Ru and Rh, the mean absolute error was 0.10 of a layer (17% of the mean size) in rev-vdW-DF2, 0.14 (23%) in r²SCAN+rVV10, 0.10 (17%) in optB88-vdW and 0.08 (14%) in RPBE. Ours end where one more molecule binds by under 30 kT, partly at assumed temperatures, and Cl's and Br's were 56% and 31% too dense in rev-vdW-DF2, though slow sticking may limit the measured ones. Against 2 measured falls of binding with coverage on Ru, the mean absolute error was 0.18 eV (41% of the mean size) in rev-vdW-DF2, 0.15 (34%) in r²SCAN+rVV10, 0.18 (40%) in optB88-vdW and 0.07 (16%) in RPBE. So rev-vdW-DF2 met our pass mark (20% in the layers, and 0.2 eV and 50% in the falls). No measured case was of a large ligand, or on Mo or a compound.", "For 42 random fragments and faces, a search twice as long from another seed differed by 0.010 eV a copy on average over 216 counts (4% of their mean change with coverage), and 0.24 at worst, where no atom of the slab had moved by over 0.8 Å. Where one had, it was 0.037 eV a copy on average over 69 counts (11% of their mean change with coverage), and 0.23 at worst.", "In 54 random cases with no spin in the narrower cells, VASP's r²SCAN+rVV10 gave the changes in a copy's mean energy with coverage within 0.011 eV of this program's on average (2.4% of their mean size), and 0.05 eV at worst."], "search": "At each count the learned potential PET-MAD began 64 to 96 relaxations, of ordered and random arrangements and of changes to the lowest. Another learned potential also ranked the lowest, with short anneals. DFT relaxed up to 4 of each count, and a lower one may exist.", "reaction": "PF3(g) → PF3*", "how_to_read": "A further copy's energy is the mean for those added since the row before. Structures have z from the clean slab's highest atom. Only the last listed copy vibrates, with everything else still, and it needn't be a typical one.", "clean_face_in_rev-vdW-DF2": {"sides_Å": [[12.02, 0.0], [-6.0, 10.42]], "repeats_of_its_smallest_cell": 7, "work_function_eV": 4.45, "highest_atoms_Å": "Si -1.30 7.20 -2.26; Si -4.73 10.17 -2.26; Si 2.13 4.22 -2.26; Si 2.99 8.68 -2.26; Si 5.56 1.24 -2.26; Si 6.42 5.71 -2.26; Si 9.86 2.73 -2.26; Si 0.45 9.17 -2.26; Si 3.02 1.73 -2.26; Si 3.88 6.20 -2.26; Si 10.75 0.25 -2.26; Si 7.31 3.22 -2.26; Si -3.84 7.69 -2.26; Si -0.41 4.71 -2.26; Mo -2.14 9.67 -2.31; Mo 0.43 2.23 -2.31; Mo 1.29 6.70 -2.31; Mo 8.16 0.74 -2.31; Mo 4.72 3.72 -2.31; Mo 5.58 8.19 -2.31; Mo -3.00 5.21 -2.31; Si -0.90 9.43 0.00; Si 1.68 1.99 0.00; Si 2.54 6.45 0.00; Si 9.40 0.50 0.00; Si 5.97 3.48 0.00; Si 6.83 7.94 0.00; Si -1.76 4.97 0.00; Si 0.04 6.94 0.00; Si -3.39 9.92 0.00; Si 3.48 3.96 0.00; Si 4.34 8.43 0.00; Si 6.91 0.99 0.00; Si 7.77 5.45 0.00; Si -0.82 2.48 0.00; Mo -2.57 7.44 -0.11; Mo 0.00 0.00 -0.11; Mo 0.86 4.46 -0.11; Mo 1.72 8.93 -0.11; Mo 4.29 1.49 -0.11; Mo 5.15 5.95 -0.11; Mo 8.59 2.98 -0.11"}, "layers": [{"copies": 1, "per_nm²": 0.8, "each_further_copy_eV": {"rev-vdW-DF2": -1.75, "r²SCAN+rVV10": -2.0, "optB88-vdW": -1.74, "RPBE": -1.16, "range": "0.84 eV, 51% of their mean size (0.26 eV without RPBE)", "signs": "agree"}, "in_rev-vdW-DF2": {"copies_by_their_bonds": {"P to 1 Mo": 1}, "bonds_to_the_slab_Å": {"P–Mo": "2.35"}, "mean_bader_charge_e": -0.25, "work_function_eV": 4.8, "largest_move_of_a_slab_atom_Å": 0.05, "the_last_copy's_wavenumbers_cm-1": "19 42 42 184 193 196 346 351 478 781 784 786", "structure_Å": "F -0.05 3.44 3.11; P 0.85 4.46 2.29; F 2.20 4.18 3.09; F 0.42 5.75 3.12"}}, {"copies": 2, "per_nm²": 1.6, "each_further_copy_eV": {"rev-vdW-DF2": -1.81, "r²SCAN+rVV10": -2.08, "optB88-vdW": -1.81, "RPBE": -1.16, "range": "0.92 eV, 54% of their mean size (0.27 eV without RPBE)", "signs": "agree"}, "mean_of_all_copies_eV": {"rev-vdW-DF2": -1.78, "r²SCAN+rVV10": -2.04, "optB88-vdW": -1.77, "RPBE": -1.16}, "in_rev-vdW-DF2": {"copies_by_their_bonds": {"P to 1 Mo": 2}, "bonds_to_the_slab_Å": {"P–Mo": "2.35"}, "to_the_nearest_other_copy_Å": "3.07", "mean_bader_charge_e": -0.23, "work_function_eV": 5.06, "largest_move_of_a_slab_atom_Å": 0.06, "the_last_copy's_wavenumbers_cm-1": "33 43 52 185 193 196 346 352 478 786 788 794", "structure_Å": "F 6.28 6.80 3.09; P 5.18 5.97 2.30; F 5.36 4.62 3.12; F 3.91 6.50 3.10; F 4.92 9.55 3.10; P 5.99 10.41 2.30; F 7.27 9.92 3.10; F 5.77 11.75 3.11"}}, {"copies": 3, "per_nm²": 2.4, "each_further_copy_eV": {"rev-vdW-DF2": -1.81, "r²SCAN+rVV10": -2.1, "optB88-vdW": -1.82, "RPBE": -1.1, "range": "1.00 eV, 59% of their mean size (0.29 eV without RPBE)", "signs": "agree"}, "mean_of_all_copies_eV": {"rev-vdW-DF2": -1.79, "r²SCAN+rVV10": -2.06, "optB88-vdW": -1.79, "RPBE": -1.14}, "in_rev-vdW-DF2": {"copies_by_their_bonds": {"P to 1 Mo": 3}, "bonds_to_the_slab_Å": {"P–Mo": "2.35"}, "to_the_nearest_other_copy_Å": "2.87 to 2.99", "mean_bader_charge_e": -0.21, "work_function_eV": 5.26, "largest_move_of_a_slab_atom_Å": 0.06, "the_last_copy's_wavenumbers_cm-1": "36 46 64 186 193 197 347 354 478 786 795 799", "structure_Å": "F 4.20 6.78 3.15; P 5.22 5.91 2.31; F 4.99 4.55 3.09; F 6.54 6.32 3.08; F 2.06 3.93 3.12; P 0.81 4.47 2.30; F 0.63 5.83 3.10; F -0.31 3.66 3.09; F 1.08 0.96 3.07; P 0.01 0.07 2.30; F -1.28 0.59 3.08; F 0.23 -1.25 3.15"}}, {"copies": 4, "per_nm²": 3.2, "each_further_copy_eV": {"rev-vdW-DF2": -1.8, "r²SCAN+rVV10": -2.09, "optB88-vdW": -1.81, "RPBE": -1.01, "range": "1.08 eV, 64% of their mean size (0.29 eV without RPBE)", "signs": "agree"}, "mean_of_all_copies_eV": {"rev-vdW-DF2": -1.79, "r²SCAN+rVV10": -2.07, "optB88-vdW": -1.79, "RPBE": -1.11}, "in_rev-vdW-DF2": {"copies_by_their_bonds": {"P to 1 Mo": 4}, "bonds_to_the_slab_Å": {"P–Mo": "2.35 to 2.36"}, "to_the_nearest_other_copy_Å": "2.89 to 2.96", "mean_bader_charge_e": -0.2, "work_function_eV": 5.44, "largest_move_of_a_slab_atom_Å": 0.06, "the_last_copy's_wavenumbers_cm-1": "41 53 57 185 194 196 348 352 478 790 801 803", "structure_Å": "F 2.99 2.38 2.99; P 4.18 1.59 2.30; F 4.02 0.27 3.17; F 5.36 2.23 3.14; F 3.15 9.66 2.99; P 1.86 9.06 2.30; F 0.81 9.91 3.12; F 1.78 7.74 3.18; F -3.68 8.10 3.13; P -2.55 7.35 2.30; F -2.67 5.96 3.06; F -1.30 7.89 3.12; F 6.38 5.33 3.09; P 5.14 5.93 2.30; F 5.05 7.29 3.11; F 4.01 5.17 3.10"}}, {"copies": 5, "per_nm²": 4.0, "each_further_copy_eV": {"rev-vdW-DF2": -1.72, "r²SCAN+rVV10": -2.07, "optB88-vdW": -1.74, "RPBE": -0.79, "range": "1.28 eV, 81% of their mean size (0.35 eV without RPBE)", "signs": "agree"}, "mean_of_all_copies_eV": {"rev-vdW-DF2": -1.78, "r²SCAN+rVV10": -2.07, "optB88-vdW": -1.78, "RPBE": -1.04}, "in_rev-vdW-DF2": {"copies_by_their_bonds": {"P to 1 Mo": 5}, "bonds_to_the_slab_Å": {"P–Mo": "2.35 to 2.37"}, "to_the_nearest_other_copy_Å": "2.65 to 2.82", "mean_bader_charge_e": -0.19, "work_function_eV": 5.56, "largest_move_of_a_slab_atom_Å": 0.06, "the_last_copy's_wavenumbers_cm-1": "53 76 83 177 191 204 354 358 481 777 789 838", "structure_Å": "F -1.69 6.64 3.18; P -2.63 7.56 2.30; F -2.35 8.91 3.06; F -3.99 7.21 3.05; F -0.64 4.09 3.01; P 0.75 4.35 2.30; F 1.58 3.26 3.09; F 1.18 5.60 3.19; F 5.24 11.75 3.02; P 5.97 10.54 2.29; F 5.30 9.40 3.15; F 7.33 10.62 3.10; F 2.25 10.28 3.06; P 1.79 8.97 2.30; F 0.46 8.72 3.14; F 2.71 7.96 3.10; F 3.99 4.80 2.98; P 5.19 5.58 2.30; F 6.35 4.69 2.92; F 5.27 6.75 3.34"}}, {"copies": 6, "per_nm²": 4.8, "each_further_copy_eV": {"rev-vdW-DF2": -1.88, "r²SCAN+rVV10": -2.26, "optB88-vdW": -1.92, "RPBE": -0.89, "range": "1.37 eV, 79% of their mean size (0.38 eV without RPBE)", "signs": "agree"}, "mean_of_all_copies_eV": {"rev-vdW-DF2": -1.8, "r²SCAN+rVV10": -2.1, "optB88-vdW": -1.8, "RPBE": -1.02}, "in_rev-vdW-DF2": {"copies_by_their_bonds": {"P to 1 Mo": 6}, "bonds_to_the_slab_Å": {"P–Mo": "2.35 to 2.36"}, "to_the_nearest_other_copy_Å": "2.70 to 2.74", "mean_bader_charge_e": -0.18, "work_function_eV": 5.65, "largest_move_of_a_slab_atom_Å": 0.06, "the_last_copy's_wavenumbers_cm-1": "71 79 82 183 194 201 354 360 481 778 808 827", "structure_Å": "F 6.90 8.97 2.93; P 6.05 10.14 2.29; F 6.57 11.29 3.23; F 4.70 9.83 3.07; F 9.70 2.08 3.07; P 8.79 3.11 2.29; F 9.43 4.41 2.95; F 7.53 3.03 3.23; F 1.90 10.31 3.11; P 1.48 9.02 2.29; F 0.02 8.90 2.91; F 2.17 7.96 3.23; F 3.46 0.05 2.95; P 4.09 1.35 2.29; F 5.35 1.43 3.23; F 3.18 2.39 3.07; F 0.30 3.59 3.23; P 0.83 4.74 2.29; F 2.17 5.05 3.07; F -0.03 5.91 2.94; F 6.86 5.98 2.90; P 5.39 5.86 2.29; F 4.97 4.57 3.11; F 4.71 6.92 3.24"}}, {"copies": 7, "per_nm²": 5.6, "each_further_copy_eV": {"rev-vdW-DF2": -1.76, "r²SCAN+rVV10": -2.32, "optB88-vdW": -1.82, "RPBE": -0.35, "range": "1.97 eV, 126% of their mean size (0.56 eV without RPBE)", "signs": "agree"}, "mean_of_all_copies_eV": {"rev-vdW-DF2": -1.79, "r²SCAN+rVV10": -2.13, "optB88-vdW": -1.81, "RPBE": -0.92}, "in_rev-vdW-DF2": {"copies_by_their_bonds": {"P to 1 Mo": 7}, "bonds_to_the_slab_Å": {"P–Mo": "2.35"}, "to_the_nearest_other_copy_Å": "2.76", "mean_bader_charge_e": -0.16, "work_function_eV": 5.7, "largest_move_of_a_slab_atom_Å": 0.05, "the_last_copy's_wavenumbers_cm-1": "103 104 117 184 192 197 363 365 487 807 819 827", "structure_Å": "F 3.84 5.39 3.06; P 5.14 5.87 2.30; F 6.17 4.94 3.06; F 5.39 7.17 3.16; F 9.60 1.96 3.06; P 8.57 2.90 2.30; F 8.82 4.19 3.16; F 7.28 2.41 3.06; F 1.87 3.45 3.06; P 0.85 4.38 2.30; F 1.10 5.68 3.16; F -0.45 3.90 3.06; F -1.56 6.43 3.06; P -2.59 7.36 2.30; F -2.33 8.66 3.16; F -3.88 6.88 3.06; F 2.73 7.92 3.06; P 1.71 8.85 2.30; F 1.96 10.15 3.16; F 0.41 8.36 3.06; F 5.30 0.48 3.06; P 4.28 1.41 2.30; F 4.53 2.70 3.16; F 2.98 0.92 3.06; F 7.02 9.41 3.06; P 6.00 10.34 2.30; F 6.25 11.63 3.16; F 4.70 9.85 3.06"}}], "denser_layers": "With 8 copies PET-MAD's relaxations left no such layer: a copy rose out of contact with the slab (19 starts); two copies came within bonding distance (7 starts); a copy broke up (6 starts). DFT didn't try that count. So the last row is where the search ended, and a real layer may saturate before or after it.", "whether_the_methods_agree_on_further_copies": {"margin_eV": 0.05, "on_each_member's_sign": {"agree": 7, "disagree": 0}, "on_each_pair's_order": {"agree": 1, "disagree": 13, "too_close_to_tell": 7}}, "at_equilibrium": {"about": "Which of these counts, or none, has the lowest free energy under 10 Pa of PF3 as an ideal gas. Every copy is given the last one's harmonic vibrations, or the nearest row's where that copy isn't bound as most are, with modes under 50 cm⁻¹ raised to that. The entropy of their arrangement is left out, so it's rough, and it says nothing of how fast the layer forms, or of whether it reacts instead.", "°C": [200, 300, 400], "copies": {"rev-vdW-DF2": ["7 or more", 6, 4], "r²SCAN+rVV10": ["7 or more", "7 or more", "7 or more"], "optB88-vdW": ["7 or more", 6, 4], "RPBE": [0, 0, 0]}, "the_next_lowest_in_rev-vdW-DF2": ["6, at +0.11 eV a cell", "4, at +0.19 eV a cell", "3, at +0.03 eV a cell"]}, "run_times": ["a search for a fragment's layers with the learned potential PET-MAD (120 atoms): 3,006 s on 16 vCPUs (Intel Xeon).", "anneals by molecular dynamics, and relaxations with a learned potential, and not DFT, 7 runs (88 to 112 atoms): 102 to 145 s each on one shared H100.", "relaxations with a learned potential, and not DFT, 7 runs (88 to 112 atoms): 1 to 2 s each on one shared H100.", "rev-vdW-DF2 relaxation of a slab in our DFT code, 26 runs (84 to 112 atoms): 23 to 231 s each on 16 vCPUs (AMD EPYC, Intel Xeon).", "rev-vdW-DF2 single point on a slab in our DFT code, with a search for lower electronic states, 9 runs (84 to 112 atoms): 23 to 820 s each on 16 vCPUs (AMD EPYC, Intel Xeon).", "r²SCAN+rVV10 single point on a slab in our DFT code, with a search for lower electronic states, 8 runs (84 to 112 atoms): 89 to 552 s each on 16 vCPUs (AMD EPYC, Intel Xeon).", "optB88-vdW single point on a slab in our DFT code, with a search for lower electronic states, 8 runs (84 to 112 atoms): 34 to 252 s each on 16 vCPUs (AMD EPYC, Intel Xeon).", "RPBE single point on a slab in our DFT code, with a search for lower electronic states, 8 runs (84 to 112 atoms): 26 to 135 s each on 16 vCPUs (AMD EPYC, Intel Xeon).", "rev-vdW-DF2 force constants of an adsorbate by finite differences in our DFT code, 7 runs (88 to 112 atoms): 290 to 1,148 s each on 16 vCPUs (AMD EPYC, Intel Xeon)."]}